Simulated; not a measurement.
{"formula": "ZrNi3", "space_group": "P6_3/mmc", "property": "vacancy", "of": {"defect": "Ni vacancy", "charge": 0}, "method": {"name": "r²SCAN supercell, relaxed in a fixed cell", "program": "dft", "known_error": "In 25 pure metals the vacancy's energy was 0.3 eV from the measured one on average and up to 1.1 eV off; no alloy or metallic compound was checked, and of magnetic compounds only two oxides, whose O vacancies were 0.3 and 0.9 eV too high."}, "notes": ["It is in a supercell of 64 atoms that repeats every 10.0 Å.", "In the compound the chemical potential of Ni is at most its element's, and wherever it is lower, the vacancy costs less by as much."], "structure": {"cell": {"a": 5.269, "c": 4.267}, "sites": [["Zr", "2c", "1/3", "2/3", 0.25], ["Ni", "6h", 0.8448, 0.6896, 0.25]], "relaxed_in": "r²SCAN", "starting_structure": "a measured one from the Crystallography Open Database"}, "values": {"formation_energy_with_its_atom_put_in_its_element_eV": 1.6, "the_same_with_no_atom_moved_eV": 1.75, "element_as": "ferromagnetic fcc Ni (space group Fm-3m)", "change_of_net_moment_muB": 0.0}, "ground_state": {"method": "r²SCAN", "program": "dft", "energy_above_hull_meV_per_atom": 0, "magnetic_order": "none"}, "notes_on_the_results": {"notes": ["Relaxing moves the nearest atoms: 8 Ni by between 0.05 Å inwards and 0.07 Å outwards; 4 Zr by 0.07 Å inwards.", "A learned potential (PET-OMat) gave DFT its first guess, and found no other low minimum by pushing the atoms around this vacancy."]}, "run_times": {"this_property": ["The learned potential PET-OMat, relaxations of a supercell with a vacancy (63 atoms, 1 defect position): 24 s on 16 vCPUs (AMD EPYC).", "r²SCAN relaxation in a fixed cell, 2 runs (3×3×3 k-mesh): 57 s (63 atoms, 3 steps) and 75 s (64 atoms, 4 steps) on 16 vCPUs (AMD EPYC).", "r²SCAN single point, 4 runs (63 atoms): from 2.1 min (3×3×3 k-mesh, spin-polarised) to 3.7 min (6×6×6 k-mesh) on 16 vCPUs (AMD EPYC), summing to 10 min.", "r²SCAN single point, 2 runs (8 atoms): 6 s (216 k-points) and 20 s (1,728 k-points) on 4 vCPUs (AMD EPYC).", "Together these used 3.4 vCPU-hours.", "Its runs, timed or not, include those on the perfect crystal, but not any shared ones behind its element's energy."]}}